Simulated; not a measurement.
{"conductor": "CuAl2 (θ phase)", "grain_boundary": "asymmetric 61° boundary (-5 5 -2)/(-1 1 1)", "series": ["Asymmetric high-angle grain boundaries in CuAl2 (θ phase)"], "method_of_the_energies": "Plane-wave PAW DFT in our DFT code, at 0 K, without vibrations or spin–orbit coupling. The periodic cell has 240 atoms, and two boundaries about 16 Å apart, which an inversion makes alike. r²SCAN relaxed its atoms (to 0.015 eV/Å, on a coarser mesh, and without the program's test for saddles) and its third vector. The energies are single points on a mesh of 88 k-points in the whole zone, in 2 layers along the normal, with a Gaussian smearing of 0.15 eV extrapolated to none, and with the search for lower electronic states on. Those in PBEsol and RPBE are on r²SCAN's structures, scaled evenly to each method's own bulk volume. The plane waves fade out smoothly around 450 eV in r²SCAN, 450 eV in PBEsol and 450 eV in RPBE. The boundary's energy is the excess over the perfect crystal, strained as each grain is, on the same k-points in the plane, so that much of their error cancels.", "method_of_the_resistance": "Landauer transmission at zero bias between two semi-infinite perfect crystals, from plane-wave PAW DFT in our DFT code, in r²SCAN, PBEsol and LAK (the meta-GGA of Lebeda, Aschebrock and Kümmel), all on one structure. The junction's potential comes from a slab of 348 atoms, with about 15 Å or more of each crystal, k-points that span 38 Å or more, a Gaussian smearing of 0.1 eV and no search for lower electronic states. Each crystal's potential comes from a bulk run of its own. The plane waves fade out smoothly around 450 eV in r²SCAN, 360 eV in PBEsol and 570 eV in LAK. The conductance per area, G, is averaged over the electrons' energies at 300 K, with the atoms at rest, and is summed over 50 inequivalent k-points in r²SCAN, on a fixed mesh of 12×8. With G₁ and G₂ the perfect crystals' ballistic conductances, the specific resistance is 1/G − (1/G₁ + 1/G₂)/2, a formula that takes the arriving electrons' directions to be randomised. 1 fΩ m² is 10⁻¹⁵ Ω m². The junction is one boundary of the periodic cell, cut midway to the next on each side, and not relaxed again. The program's second, refined self-consistent run was left out.", "structure_found_by": "Learned potentials only proposed the structures. 4 independent searches, and one more from their best, made 18,522 trials on the learned NEP89 and PET-MAD-XS, many with annealing, that varied the grains' slide and the boundary's number of atoms, and exchanged unlike atoms, at the crystal's own composition. The learned PET-MAD ranked the best, and another learned potential annealed the lowest again. r²SCAN relaxed 10 candidates, and this is the lowest that ended soundly, as the relaxation's mesh ranked them. No larger repeat was tried, and the search kept the boundary to a layer about 10 Å thick.", "tests": "These tests began from our usual meshes, which have a single layer of k-points along the normal. We tested one randomly drawn high-angle boundary in each of nine conductors, in r²SCAN. Grains about 1.7 times as thick changed the energy by at most 3%. Outside MoSi2, they changed the resistance by 4% in Cu and by under 2% in the rest. In six, 18 Å of each crystal in place of 11, and a finer sum over k-points, each changed the resistance by under 1%. MoSi2's changed by 7% with a longer slab and by 2% with a finer sum. Searches twice as long, from other seeds, changed the energy by at most 1.9% for eight boundaries in elemental metals and eight in compounds, but two of their resistances by 5 and 9%. For one boundary each in CoAl, RhAl, IrAl, NiSi and NiSi2, 22 Å of each crystal in place of 15 changed the resistance by at most 0.4%, though a crystal's potential had strayed by up to 0.5 eV. On 15 ordered grain boundaries in 11 conductors, 25 Å of each crystal in the slab changed the resistance by at most 0.5%. As a second code, SIESTA with TBtrans repeated 21 of our smaller general boundaries and faults in PBEsol, on the same structures and by the same formula. Of those, 9 had guests, and all were drawn at random. Our DFT code's whole resistance differed from SIESTA's by a median 0.9%, and by at most 19%.", "lab_check": "We found no usable measurement of the resistance of a boundary or fault in such a compound. On elemental metals' clean boundaries this method missed its lab check, as in earlier studies, since real polycrystals resisted up to several times as much. These energies haven't been compared with measurements.", "geometry": {"chosen": "At random, from the boundaries with unlike planes on the two sides that fit a small periodic cell, are turned by over 15° and lie over 10° from a symmetric one. It stands for a general boundary, but isn't a draw from a real film's.", "lower grain": {"plane": "(-5 5 -2)", "along_x": "[-1 -1 0]"}, "upper grain": {"plane": "(-1 1 1)", "along_x": "[-1 -1 0]"}, "disorientation_deg": 61, "that_smallest_equivalent_rotation's_axis_from_the_boundary's_normal_deg": 90, "largest_strain_of_either_grain_in_the_plane_percent": 0.34, "r²SCAN_lattice_constants_A": [6.001, 6.001, 4.8]}, "energy_J_m2": {"r²SCAN": 0.24, "PBEsol": 0.24, "RPBE": 0.2}, "resistance": {"r²SCAN": {"specific_resistance_fOhm_m2": 0.49, "conductance_per_fOhm_m2": 0.6487, "perfect_crystal's_ballistic_conductance_per_fOhm_m2": {"lower grain": 0.936, "upper grain": 0.966}, "percent_of_channels_reflected": {"lower grain": 30.7, "upper grain": 32.8}, "percent_that_must_reflect_for_want_of_a_channel_at_the_same_wavevector_of_this_cell": {"lower grain": 5.0, "upper grain": 8.0}, "change_in_the_resistance_on_every_other_k_point_percent": 1.6}, "PBEsol": {"specific_resistance_fOhm_m2": 0.434, "conductance_per_fOhm_m2": 0.691, "perfect_crystal's_ballistic_conductance_per_fOhm_m2": {"lower grain": 0.968, "upper grain": 1.01}, "percent_of_channels_reflected": {"lower grain": 28.6, "upper grain": 31.4}, "percent_that_must_reflect_for_want_of_a_channel_at_the_same_wavevector_of_this_cell": {"lower grain": 4.0, "upper grain": 8.0}, "change_in_the_resistance_on_every_other_k_point_percent": 1.7}, "LAK": {"specific_resistance_fOhm_m2": 0.503, "conductance_per_fOhm_m2": 0.6344, "perfect_crystal's_ballistic_conductance_per_fOhm_m2": {"lower grain": 0.919, "upper grain": 0.946}, "percent_of_channels_reflected": {"lower grain": 30.9, "upper grain": 32.9}, "percent_that_must_reflect_for_want_of_a_channel_at_the_same_wavevector_of_this_cell": {"lower grain": 5.0, "upper grain": 8.0}, "change_in_the_resistance_on_every_other_k_point_percent": 2.4}}, "its_range_across_methods_as_percent_of_their_mean": 14.6, "resistivity_that_one_such_boundary_across_a_line_every_10_nm_would_add_uOhm_cm": {"r²SCAN": 4.9, "PBEsol": 4.34, "LAK": 5.03}, "resistance_over_that_of_a_wall_that_scatters_every_electron_at_random": {"r²SCAN": 0.47, "PBEsol": 0.43, "LAK": 0.47}, "copper_by_the_same_methods": {"of": "the mean of six asymmetric high-angle grain boundaries", "specific_resistance_fOhm_m2": {"r²SCAN": 0.185, "PBEsol": 0.184, "LAK": 0.19}, "this_one's_over_that": {"r²SCAN": 2.6, "PBEsol": 2.4, "LAK": 2.6}}, "another_form_of_this_boundary": {"about": "In r²SCAN, the next form, as the relaxation's mesh ranked them.", "energy_J_m2": 0.29, "specific_resistance_fOhm_m2": 0.482}, "the_boundary": {"about": "In r²SCAN, against the perfect crystal with as many atoms. An atom is disturbed if its dozen or so nearest neighbours lie, as a root mean square, over 0.24 Å from their places on either side, where one of the wrong element counts as missing.", "repeat's_area_A2": 108.4, "excess_volume_A3_per_A2": 0.14, "disturbed_atoms_per_nm2": 36.9, "thickness_of_their_layer_A": 6.5, "change_in_pairs_within_2.96_A_per_nm2": {"Al–Al": 3.7, "Al–Cu": -5.5, "Cu–Cu": 1.8}, "shortest_distances_A": {"Al–Al": {"here": 2.67, "in_the_bulk": 2.7}, "Al–Cu": {"here": 2.49, "in_the_bulk": 2.56}, "Cu–Cu": {"here": 2.39, "in_the_bulk": 2.4}}, "roomiest_hole's_distance_to_its_atoms_A": {"here": 2.18, "in_the_bulk": 1.85}}, "structure": {"repeat_in_the_plane_A": [[8.4873, 0.0, 0.0], [0.0, 12.7705, 0.0]], "lower_crystal": {"fills_the_heights_below_A": -0.163, "vectors_A": [[-8.4873, 0.0, 0.0], [0.0, -12.7705, 0.0], [4.2437, -2.2685, 0.7988]], "atoms_A": [["Cu", 10.61, 13.191, -2.396], ["Cu", 10.607, 15.459, -3.195], ["Al", 7.135, 12.77, 0.0], ["Al", 9.839, 13.611, -4.793], ["Al", 8.487, 11.801, -2.722], ["Al", 8.487, 14.58, -2.071]]}, "atoms_between_A": [["Al", 1.351, 0.0, -0.001], ["Cu", 6.366, 6.385, 0.0], ["Cu", 2.121, 6.385, 0.0], ["Al", 7.136, 0.0, 0.001], ["Al", 4.244, 7.778, 0.331], ["Al", -0.002, 2.722, 0.473], ["Cu", 2.124, 4.113, 0.794], ["Cu", 6.361, 4.112, 0.795], ["Al", 5.597, 10.502, 0.798], ["Al", 2.888, 10.501, 0.8], ["Al", -0.001, 5.5, 1.114], ["Al", 4.241, 0.455, 1.274], ["Al", 1.35, 8.235, 1.598], ["Al", 7.133, 8.234, 1.6], ["Cu", 6.362, 1.845, 1.601], ["Cu", 2.12, 1.845, 1.602], ["Al", 4.242, 3.238, 1.932], ["Al", -0.004, 10.951, 2.081], ["Al", 5.593, 5.961, 2.39], ["Cu", 2.119, 12.342, 2.392], ["Al", 2.888, 5.961, 2.392], ["Cu", 6.361, 12.342, 2.393], ["Al", -0.003, 0.962, 2.717], ["Al", 4.239, 8.689, 2.878], ["Al", 1.346, 3.69, 3.19], ["Al", 7.133, 3.689, 3.193], ["Cu", 6.359, 10.076, 3.203], ["Cu", 2.12, 10.076, 3.204], ["Al", 4.24, 11.465, 3.517], ["Al", -0.006, 6.42, 3.659], ["Al", 5.594, 1.42, 3.996], ["Cu", 2.11, 7.808, 3.997], ["Cu", 6.367, 7.808, 3.998], ["Al", 2.883, 1.419, 3.998], ["Al", -0.005, 9.204, 4.339], ["Al", 4.237, 4.136, 4.486], ["Cu", 2.098, 5.531, 4.766], ["Cu", 6.377, 5.531, 4.765], ["Al", 1.343, 11.913, 4.791], ["Al", 7.131, 11.913, 4.794], ["Al", 4.238, 6.905, 5.067], ["Al", -0.008, 1.887, 5.265], ["Cu", 2.096, 3.267, 5.614], ["Al", 5.597, 9.633, 5.615], ["Cu", 6.377, 3.267, 5.615], ["Al", 2.874, 9.632, 5.618], ["Al", -0.007, 4.688, 5.967], ["Al", 4.235, 12.383, 6.038], ["Cu", 6.379, 0.983, 6.369], ["Cu", 2.092, 0.983, 6.369], ["Al", 1.338, 7.355, 6.414], ["Al", 7.132, 7.355, 6.417], ["Al", 4.236, 2.386, 6.707], ["Al", -0.01, 10.085, 6.908], ["Al", 5.596, 5.114, 7.119], ["Al", 2.874, 5.114, 7.122], ["Cu", 2.088, 11.475, 7.207], ["Cu", 6.38, 11.476, 7.208], ["Al", -0.009, 0.136, 7.558], ["Al", 4.232, 7.75, 7.6], ["Cu", 6.349, 9.161, 8.008], ["Cu", 2.116, 9.161, 8.01], ["Al", 1.377, 2.837, 8.058], ["Al", 7.092, 2.838, 8.06], ["Al", 4.234, 10.615, 8.198], ["Al", 8.474, 5.477, 8.585], ["Al", 5.627, 0.52, 8.734], ["Al", 2.833, 0.515, 8.739], ["Cu", 6.306, 6.81, 8.839], ["Cu", 2.154, 6.81, 8.839], ["Al", 8.473, 8.242, 9.11], ["Cu", 4.224, 2.592, 9.2], ["Al", 1.391, 11.016, 9.667], ["Al", 7.065, 11.018, 9.669], ["Al", 5.623, 4.594, 9.811], ["Al", 2.83, 4.595, 9.815], ["Al", 8.47, 0.896, 10.181], ["Al", 4.228, 7.183, 10.351], ["Cu", 6.378, 2.225, 10.455], ["Cu", 2.074, 2.224, 10.456], ["Cu", 6.344, 8.644, 10.491], ["Cu", 2.109, 8.642, 10.493], ["Al", 8.469, 3.697, 10.67], ["Al", 4.224, 10.079, 10.828], ["Al", 1.317, 6.37, 11.295], ["Al", 7.132, 6.37, 11.296], ["Al", 5.585, 12.75, 11.392], ["Al", 2.862, 12.75, 11.396], ["Al", 4.225, 2.645, 11.811], ["Al", 8.468, 9.059, 11.867], ["Cu", 6.372, 10.463, 12.097], ["Cu", 2.075, 10.463, 12.097], ["Cu", 6.371, 4.046, 12.121], ["Cu", 2.077, 4.045, 12.123], ["Al", 8.466, 11.911, 12.293], ["Al", 4.223, 5.423, 12.381], ["Al", 5.585, 8.158, 12.876], ["Al", 2.861, 8.158, 12.879], ["Al", 1.319, 1.774, 12.893], ["Al", 7.125, 1.774, 12.894], ["Al", 8.466, 4.455, 13.485], ["Al", 4.223, 10.859, 13.495], ["Cu", 6.354, 5.865, 13.699], ["Cu", 2.09, 5.866, 13.699], ["Cu", 6.355, 12.246, 13.727], ["Cu", 2.088, 12.246, 13.728], ["Al", 4.221, 0.908, 13.916], ["Al", 8.464, 7.281, 13.916], ["Al", 5.576, 3.566, 14.49], ["Al", 2.865, 3.566, 14.493], ["Al", 1.326, 9.951, 14.497], ["Al", 7.114, 9.952, 14.499], ["Al", 4.22, 6.244, 15.075], ["Al", 8.464, 12.65, 15.078], ["Cu", 6.33, 7.66, 15.286], ["Cu", 2.108, 7.659, 15.288], ["Cu", 6.342, 1.283, 15.298], ["Cu", 2.097, 1.283, 15.297], ["Al", 4.218, 9.072, 15.515], ["Al", 8.462, 2.682, 15.538], ["Al", 5.568, 11.75, 16.09], ["Al", 1.326, 5.365, 16.091], ["Al", 7.111, 5.365, 16.093], ["Al", 2.869, 11.75, 16.093]], "upper_crystal": {"fills_the_heights_above_A": 16.38, "vectors_A": [[4.2436, 6.3852, 0.0], [-4.2436, 6.3852, 0.0], [-0.0004, -4.593, 1.5928]], "atoms_A": [["Cu", 6.342, -3.317, 16.888], ["Cu", 6.338, -1.524, 18.481], ["Al", 2.867, -5.613, 17.685], ["Al", 5.569, -1.02, 16.092], ["Al", 4.219, -3.701, 15.516], ["Al", 4.218, -2.932, 18.26]]}}, "run_times": ["r²SCAN relaxation of the bulk, in our DFT code (6 atoms): 52 s on 16 vCPUs (AMD EPYC).", "r²SCAN relaxation of the two strained crystals, in our DFT code (6 atoms): 31 s on one H100.", "search for the boundary's low forms, on the learned potentials NEP89, PET-MAD-XS and PET-MAD, 5 runs: 5,619 to 5,698 s each on 32 vCPUs (Intel Xeon).", "anneals by molecular dynamics, and relaxations with a learned potential, and not DFT, 3 runs (234 to 246 atoms): 307 to 341 s each on one shared H100.", "r²SCAN relaxation of a form of the boundary, in our DFT code, 10 runs (228 to 246 atoms): 274 to 1,209 s each on 32 vCPUs (AMD EPYC, Intel Xeon).", "r²SCAN single points of the grains' perfect crystals, in our DFT code (6 atoms): 20 s on 16 vCPUs (AMD EPYC).", "r²SCAN single point of the bicrystal, in our DFT code, 2 runs (240 to 246 atoms): 113 to 153 s each on one H100.", "r²SCAN single points of the grains' perfect crystals, in our DFT code (6 atoms): 35 s on one H100.", "PBEsol relaxation of the bulk, in our DFT code (6 atoms): 36 s on 16 vCPUs (AMD EPYC).", "PBEsol single point of the bicrystal, in our DFT code (240 atoms): 111 s on one H100.", "PBEsol single points of the grains' perfect crystals, in our DFT code (6 atoms): 21 s on one H100.", "RPBE relaxation of the bulk, in our DFT code (6 atoms): 35 s on 16 vCPUs (AMD EPYC).", "RPBE single point of the bicrystal, in our DFT code (240 atoms): 50 s on one H100.", "RPBE single points of the grains' perfect crystals, in our DFT code (6 atoms): 15 s on one H100.", "r²SCAN transmission in our DFT code, 2 runs (348 atoms): 127 to 129 s each on one H100.", "PBEsol transmission in our DFT code (348 atoms): 96 s on one H100.", "LAK transmission in our DFT code (348 atoms): 200 s on one H100."]}